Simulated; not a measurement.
{"formula": "TiSn7O16", "space_group": "Immm", "property": "electronic permittivity and Born charges", "method": {"name": "HSE06 perturbation theory, with the ions held, on the structure from r²SCAN", "program": "dft", "known_error": "In our tests of HSE06 on 19 crystals without moments, the electronic permittivity was typically 2% from the measured one, and at worst 35% too low."}, "notes": ["Those differ slightly, which adds to the error of any difference between the runs, and can by itself fail a check.", "The indices and the reflectance, at normal incidence, hold well below the gap and above the vibrations, and the polarisability is by Clausius and Mossotti's relation. A single permittivity is a mean over directions, and the single index and the reflectance follow from the mean electronic permittivity. The principal indices are listed lowest first, and the birefringence is their spread.", "Tensors have x along a and y in the plane of a and b, and a Born tensor is that of the atom at its site's listed position, with a row for each direction of the field. An element's sites are numbered in the structure's order.", "The structure's stability wasn't tested in HSE06.", "The values leave out spin–orbit coupling.", "The remaining notes are on the crystal's structure and ground state.", "The gap in r²SCAN is typically 20 to 30% too narrow, by our tests."], "caution": "Some of these results are doubtful; see the notes after them.", "values": {"electronic_permittivity": 4.13, "refractive_index": 2.03, "principal_refractive_indices": [1.981, 2.007, 2.104], "birefringence": 0.123, "reflectance_below_the_gap": 0.116, "electronic_polarisability_Å3_per_formula_unit": 34.7, "electronic_permittivity_tensor": [[4.03, 0, 0], [0, 3.93, 0], [0, 0, 4.43]], "born_charges_e": [{"site": "Ti", "mean": 5.72, "tensor": [[6.06, 0, 0], [0, 4.76, 0], [0, 0, 6.35]]}, {"site": "Sn1", "mean": 4.32, "tensor": [[4.64, 0, 0], [0, 3.76, 0], [0, 0, 4.56]]}, {"site": "Sn2", "mean": 4.34, "tensor": [[4.56, 0, 0], [0, 3.48, 0], [0, 0, 4.96]]}, {"site": "Sn3", "mean": 4.41, "tensor": [[4.14, 0, 0], [0, 4.59, 0], [0, 0, 4.51]]}, {"site": "Sn4", "mean": 4.47, "tensor": [[3.83, 0, 0], [0, 4.99, 0], [0, 0, 4.58]]}, {"site": "O1", "mean": -2.48, "tensor": [[-3.99, 0, 0], [0, -1.31, 0], [0, 0, -2.13]]}, {"site": "O2", "mean": -2.12, "tensor": [[-2.8, 0, 0], [0, -1.43, 0], [0, 0, -2.14]]}, {"site": "O3", "mean": -2.43, "tensor": [[-1.32, 0, 0], [0, -3.1, -0.59], [0, -0.64, -2.89]]}, {"site": "O4", "mean": -2.18, "tensor": [[-1.42, 0, 0], [0, -2.81, -0.05], [0, -0.02, -2.32]]}, {"site": "O5", "mean": -2.2, "tensor": [[-2.81, 0, -0.04], [0, -1.39, 0], [-0.13, 0, -2.41]]}]}, "structure": {"cell": {"a": 6.7, "b": 6.708, "c": 12.692}, "sites": [["Ti", "2a", 0, 0, 0], ["Sn", "2c", 0.5, 0.5, 0], ["Sn", "4i", 0, 0, 0.2474], ["Sn", "4j", 0.5, 0, 0.1236], ["Sn", "4j", 0.5, 0, 0.3757], ["O", "4e", 0.2988, 0, 0], ["O", "4f", 0.1955, 0.5, 0], ["O", "8l", 0, 0.1904, 0.1189], ["O", "8l", 0, 0.1944, 0.374], ["O", "8m", 0.3058, 0, 0.2499]], "relaxed_in": "r²SCAN", "starting_structure": "an ordered model of a disordered alloy, made by putting other elements into a structure from the Materials Project or the Crystallography Open Database and relaxing it with the learned potential PET-OMat"}, "ground_state": {"method": "r²SCAN", "program": "dft", "energy_above_hull_meV_per_atom": 15, "magnetic_order": "none"}, "notes_on_the_results": {"notes": ["The field's k-mesh was a little too coarse. So HSE06's response is corrected by two thirds of the change that r²SCAN shows from that mesh to a converged one, since HSE06's electronic permittivity changed by about that share in our tests. Uncorrected, the mean electronic permittivity is 4.10."]}, "run_times": {"this_property": ["HSE06 single point (24 atoms, 16 k-points): 20 s on 16 vCPUs (AMD EPYC).", "HSE06 DFPT permittivity and Born charges with their ground state (24 atoms, 16 k-points): 13 min on 16 vCPUs (AMD EPYC).", "r²SCAN DFPT permittivity and Born charges with their ground state (24 atoms, 16 k-points): 76 s on 16 vCPUs (AMD EPYC).", "r²SCAN DFPT permittivity and Born charges with their ground state (24 atoms, 72 k-points, further k-points of its own for the field's response): 33 s on 16 vCPUs (AMD EPYC).", "Together these used 4.1 vCPU-hours."]}}